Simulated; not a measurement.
{"material": "amorphous Si₀.₇Ta₀.₃O₂.₁₅ on AlGaAs₂", "family": "amorphous insulators on silicon, germanium and other cubic channels", "design": {"channel": "AlGaAs2", "host": "Si", "guest": "Ta", "share": 0.3, "nitrogen": 0}, "what": "one cell of amorphous Si₀.₇Ta₀.₃O₂.₁₅", "formula": "Ta10O73Si24", "method": "Quenched from the melt with the learned potential PET-MAD, which also gave the vibrations, and relaxed with its cell in r²SCAN (our DFT code). The gap with vibrations is from one snapshot, so its difference from the gap at rest is noisy. A gap is at Γ. It passes over one filled level for every 20 anions, and up to as many empty ones that are spread over fewer than ten atoms. The optical permittivity is from r²SCAN in VASP.", "check_against_measurements": {"summary": "This method failed its check, against internal photoemission from one group on 12 channels and photoemission from seven groups on silicon. Between channels, a change in the insulator's conduction edge over the channel's valence edge was 0.68 eV off (root mean square), where 0.5 was allowed and predicting no change gives 0.70. A change of insulator was 0.69 eV off for electrons, against 0.64, and 0.87 for holes, against 0.92. Without silica, both were about twice as far off as predicting no change. Against internal photoemission, the conduction edges of insulators other than silica lay 0.5 eV too low on silicon, on average, and 0.5 eV too high on germanium. Barriers for holes were 0.7 eV too high on average, and Al₂O₃'s and HfO₂'s on silicon 0.9 to 2.3 eV too high. Nine of the alloy channels weren't compared, SiGe among them. The channel's gap, which the barrier for electrons subtracts, is unchecked, as are the density, the permittivity and the bonds.", "properties": {}}, "caveats": ["By our own rule, a cell is partly crystallised if its cations' strongest Bragg peak is over half a perfect crystal's. Glassy ones have 0.15 to 0.4 of it, and some lie between.", "The hybrid's gaps of these glasses can miss those of real films by about 2 eV either way. Silica's is 9.9 eV against a measured 8.9 (Afanas'ev and Stesmans, 2000)."], "quench_ps": 13.8, "partly_crystallised": false, "density_g_cm3": 3.575, "optical_permittivity_zz": 2.453, "gap_ev": {"r2scan": 4.768, "hse06": 5.926, "dielectric_dependent_pbe0": 8.276, "dielectric_dependent_pbe0_with_vibrations": 7.963}, "cations": {"Si": {"anions_around": 4.0, "median_bond_angstrom": 1.621}, "Ta": {"anions_around": 5.2, "median_bond_angstrom": 1.928}}, "largest_force_left_ev_angstrom": 0.04, "structure_from_learned_potential": {"lattice_angstrom": [[11.865, 0.0, 0.0], [0.0, 11.865, 0.0], [0.0, 0.0, 11.865]], "sites_fractional": [["O", 0.3646, 0.8055, 0.0544], ["O", 0.0661, 0.9856, 0.8492], ["O", 0.2156, 0.7672, 0.1803], ["O", 0.8582, 0.531, 0.6814], ["Si", 0.1623, 0.9371, 0.7669], ["Si", 0.8471, 0.2433, 0.0415], ["Si", 0.6624, 0.3536, 0.8796], ["Si", 0.6824, 0.2317, 0.4295], ["Si", 0.1227, 0.7123, 0.8347], ["Si", 0.5258, 0.5577, 0.8859], ["O", 0.6635, 0.1318, 0.5211], ["O", 0.5706, 0.681, 0.922], ["O", 0.9052, 0.8642, 0.9441], ["O", 0.6312, 0.1907, 0.3088], ["O", 0.908, 0.1072, 0.7527], ["O", 0.2033, 0.5546, 0.4241], ["O", 0.1506, 0.1595, 0.9938], ["Si", 0.9978, 0.4315, 0.9766], ["O", 0.9231, 0.3208, 0.6835], ["O", 0.9506, 0.7516, 0.1436], ["O", 0.6186, 0.6291, 0.1345], ["O", 0.7988, 0.684, 0.2988], ["O", 0.2083, 0.9619, 0.0595], ["Si", 0.6424, 0.1793, 0.1741], ["O", 0.1316, 0.0187, 0.3864], ["O", 0.3816, 0.6726, 0.4706], ["O", 0.3001, 0.5404, 0.6243], ["O", 0.5444, 0.8607, 0.5246], ["O", 0.8187, 0.5309, 0.4556], ["O", 0.9391, 0.3402, 0.0637], ["O", 0.7812, 0.663, 0.9889], ["O", 0.8831, 0.0591, 0.399], ["Si", 0.6549, 0.7008, 0.0258], ["Ta", 0.7185, 0.659, 0.4369], ["Ta", 0.2141, 0.2575, 0.8812], ["O", 0.4921, 0.547, 0.7523], ["O", 0.9128, 0.1302, 0.9922], ["O", 0.7234, 0.3756, 0.7602], ["O", 0.7742, 0.2121, 0.1517], ["Ta", 0.643, 0.984, 0.5829], ["O", 0.4043, 0.8493, 0.2791], ["Si", 0.8852, 0.5865, 0.5632], ["O", 0.8139, 0.7084, 0.5558], ["O", 0.5172, 0.9122, 0.879], ["O", 0.9785, 0.9142, 0.5337], ["O", 0.5505, 0.2527, 0.1002], ["O", 0.4868, 0.0963, 0.9538], ["Ta", 0.4252, 0.8167, 0.4356], ["Si", 0.8781, 0.9295, 0.4395], ["O", 0.2911, 0.9287, 0.8143], ["O", 0.1456, 0.7701, 0.9613], ["Si", 0.3546, 0.7612, 0.1863], ["Si", 0.226, 0.8288, 0.0544], ["O", 0.3477, 0.2724, 0.9866], ["O", 0.2143, 0.1396, 0.215], ["Si", 0.9254, 0.7328, 0.2749], ["Ta", 0.9065, 0.0157, 0.8851], ["O", 0.3101, 0.9026, 0.4918], ["Si", 0.3219, 0.55, 0.4927], ["O", 0.1637, 0.997, 0.6439], ["O", 0.626, 0.4751, 0.9305], ["Ta", 0.4197, 0.0248, 0.8078], ["Ta", 0.9304, 0.7063, 0.9916], ["O", 0.7317, 0.9574, 0.6958], ["O", 0.0396, 0.0548, 0.1754], ["O", 0.9256, 0.854, 0.336], ["Ta", 0.3309, 0.5167, 0.7813], ["Si", 0.8544, 0.4148, 0.7504], ["O", 0.6064, 0.5613, 0.5008], ["O", 0.9953, 0.5574, 0.0299], ["Si", 0.0992, 0.1104, 0.2882], ["O", 0.1355, 0.8053, 0.7362], ["O", 0.2079, 0.6105, 0.8206], ["O", 0.1427, 0.7644, 0.4691], ["Si", 0.5437, 0.6189, 0.2461], ["Si", 0.9286, 0.1814, 0.4374], ["O", 0.5451, 0.2847, 0.8756], ["Si", 0.9881, 0.2017, 0.6909], ["Si", 0.4762, 0.234, 0.9845], ["Si", 0.1559, 0.08, 0.1013], ["O", 0.7387, 0.0178, 0.914], ["O", 0.119, 0.3818, 0.9381], ["O", 0.5015, 0.0284, 0.6747], ["O", 0.0192, 0.6481, 0.3274], ["Si", 0.0967, 0.6393, 0.4386], ["O", 0.6083, 0.3421, 0.4614], ["O", 0.1034, 0.2173, 0.7628], ["Ta", 0.1378, 0.9194, 0.507], ["O", 0.0187, 0.597, 0.5434], ["O", 0.7479, 0.905, 0.4703], ["O", 0.4121, 0.6411, 0.2129], ["O", 0.911, 0.4366, 0.8705], ["Si", 0.5467, 0.4585, 0.4318], ["O", 0.9952, 0.1715, 0.5568], ["O", 0.9929, 0.6778, 0.8436], ["O", 0.8178, 0.2617, 0.4308], ["O", 0.3995, 0.5317, 0.9327], ["O", 0.6546, 0.8337, 0.0553], ["O", 0.7527, 0.2825, 0.952], ["O", 0.3208, 0.1479, 0.8074], ["Ta", 0.6135, 0.9723, 0.9899], ["O", 0.0273, 0.2113, 0.3451], ["O", 0.5633, 0.4942, 0.2987], ["O", 0.5794, 0.7117, 0.3434], ["O", 0.2905, 0.3698, 0.785], ["O", 0.6203, 0.0509, 0.1315], ["O", 0.4111, 0.4546, 0.4531]]}, "structure_after_r2scan": {"lattice_angstrom": [[11.658, 0.315, -0.01], [0.315, 12.169, 0.008], [-0.01, 0.008, 11.964]], "sites_fractional": [["O", 0.3618, 0.8086, 0.062], ["O", 0.0681, 0.9785, 0.8477], ["O", 0.2088, 0.7718, 0.1835], ["O", 0.8632, 0.5284, 0.6803], ["Si", 0.1672, 0.9302, 0.7657], ["Si", 0.8482, 0.239, 0.0352], ["Si", 0.6608, 0.3554, 0.8785], ["Si", 0.6793, 0.2267, 0.4256], ["Si", 0.1262, 0.7124, 0.8401], ["Si", 0.522, 0.5529, 0.898], ["O", 0.6576, 0.1284, 0.5138], ["O", 0.5542, 0.6752, 0.9353], ["O", 0.9084, 0.8642, 0.9481], ["O", 0.6325, 0.1909, 0.3031], ["O", 0.9058, 0.1077, 0.756], ["O", 0.2043, 0.5617, 0.4351], ["O", 0.1528, 0.1581, 0.9909], ["Si", 0.9886, 0.4288, 0.9743], ["O", 0.914, 0.3164, 0.6823], ["O", 0.9434, 0.7411, 0.1434], ["O", 0.6265, 0.6333, 0.1404], ["O", 0.796, 0.6987, 0.3094], ["O", 0.1917, 0.9599, 0.0585], ["Si", 0.6438, 0.1775, 0.1696], ["O", 0.139, 0.0183, 0.3809], ["O", 0.3831, 0.6751, 0.4847], ["O", 0.3063, 0.5376, 0.6315], ["O", 0.5611, 0.8489, 0.5215], ["O", 0.8336, 0.5431, 0.4582], ["O", 0.9347, 0.3357, 0.0574], ["O", 0.7737, 0.6715, 0.9785], ["O", 0.892, 0.0642, 0.3886], ["Si", 0.6468, 0.7037, 0.0286], ["Ta", 0.7169, 0.6595, 0.4422], ["Ta", 0.211, 0.2561, 0.8785], ["O", 0.4935, 0.542, 0.7646], ["O", 0.9158, 0.1246, 0.9893], ["O", 0.715, 0.386, 0.7588], ["O", 0.7746, 0.2105, 0.1442], ["Ta", 0.6461, 0.9822, 0.5753], ["O", 0.3986, 0.8427, 0.2862], ["Si", 0.8873, 0.5968, 0.5715], ["O", 0.7979, 0.7093, 0.5681], ["O", 0.5199, 0.914, 0.8798], ["O", 0.9828, 0.9157, 0.5214], ["O", 0.5485, 0.2498, 0.0949], ["O", 0.4942, 0.1004, 0.9435], ["Ta", 0.4343, 0.8087, 0.4396], ["Si", 0.8841, 0.9376, 0.426], ["O", 0.2978, 0.9311, 0.8115], ["O", 0.148, 0.7671, 0.9652], ["Si", 0.3504, 0.7622, 0.1912], ["Si", 0.2199, 0.8305, 0.0585], ["O", 0.344, 0.2691, 0.9831], ["O", 0.2189, 0.1328, 0.2103], ["Si", 0.923, 0.7385, 0.276], ["Ta", 0.9071, 0.0129, 0.8839], ["O", 0.3196, 0.902, 0.4963], ["Si", 0.3257, 0.556, 0.5017], ["O", 0.1608, 0.9879, 0.6433], ["O", 0.628, 0.471, 0.9417], ["Ta", 0.4231, 0.0248, 0.8013], ["Ta", 0.9255, 0.706, 0.9905], ["O", 0.738, 0.9605, 0.6876], ["O", 0.0345, 0.0715, 0.1768], ["O", 0.9273, 0.8627, 0.321], ["Ta", 0.331, 0.5073, 0.7876], ["Si", 0.8489, 0.4154, 0.7472], ["O", 0.6137, 0.5536, 0.4982], ["O", 0.9841, 0.5527, 0.0245], ["Si", 0.1041, 0.1135, 0.2877], ["O", 0.148, 0.8003, 0.7426], ["O", 0.2075, 0.6048, 0.827], ["O", 0.1521, 0.7698, 0.4672], ["Si", 0.5449, 0.6167, 0.2459], ["Si", 0.9318, 0.18, 0.4378], ["O", 0.5421, 0.2921, 0.8742], ["Si", 0.9826, 0.1981, 0.6922], ["Si", 0.4771, 0.2339, 0.9783], ["Si", 0.1517, 0.0826, 0.0992], ["O", 0.7387, 0.0131, 0.9119], ["O", 0.1137, 0.3786, 0.9361], ["O", 0.5003, 0.0226, 0.6663], ["O", 0.0198, 0.6575, 0.3354], ["Si", 0.0978, 0.6518, 0.4464], ["O", 0.605, 0.3384, 0.4565], ["O", 0.0994, 0.2142, 0.7626], ["Ta", 0.1458, 0.9217, 0.5021], ["O", 0.0199, 0.6224, 0.5546], ["O", 0.7543, 0.9174, 0.4606], ["O", 0.4111, 0.6414, 0.2114], ["O", 0.9026, 0.4345, 0.8679], ["Si", 0.5514, 0.4586, 0.4283], ["O", 0.9916, 0.1644, 0.5599], ["O", 0.9943, 0.683, 0.8448], ["O", 0.8146, 0.2576, 0.4313], ["O", 0.3961, 0.5199, 0.9402], ["O", 0.6443, 0.8333, 0.058], ["O", 0.7547, 0.2751, 0.9407], ["O", 0.3213, 0.1475, 0.8024], ["Ta", 0.6142, 0.973, 0.9906], ["O", 0.035, 0.2131, 0.3527], ["O", 0.5697, 0.4943, 0.2966], ["O", 0.5725, 0.7046, 0.3466], ["O", 0.2872, 0.3658, 0.7856], ["O", 0.6247, 0.052, 0.1294], ["O", 0.4144, 0.4631, 0.451]]}, "run_times": ["r²SCAN and HSE06 on the channel's crystal in our DFT code (8 atoms): 41 s on 16 vCPUs (AMD EPYC).", "melt, quench and vibrations of the glass with PET-MAD, 6 runs (107 atoms): 2,480 to 3,565 s each on 4 vCPUs (AMD EPYC).", "r²SCAN relaxation of the glass in our DFT code, 6 runs (107 atoms): 156 to 542 s each on 16 vCPUs (Intel Xeon).", "levels of the glass in our DFT code, once with HSE06 and twice with dielectric-dependent PBE0, 6 runs (107 atoms): 221 to 719 s each on 16 vCPUs (AMD EPYC, Intel Xeon).", "melt and quench of the insulator on the channel with PET-MAD, 10 runs (245 atoms): 529 to 1,305 s each on 16 vCPUs (AMD EPYC, Intel Xeon).", "r²SCAN relaxation of the stack in our DFT code, 10 runs (245 atoms): 223 to 1,096 s each on 16 vCPUs (AMD EPYC, Intel Xeon)."]}